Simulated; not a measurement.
{"formula": "CaV2O6", "space_group": "C2/m", "property": "barrier to an ion's migration", "of": {"ion": "Ca", "charge": 2, "mechanism": "interstitial", "path": "the easiest"}, "method": {"name": "HSE06 in a supercell, on paths from nudged elastic bands in the learned potential PET-MAD", "program": "The DFT code, with UPET 0.3.1 and ASE 3.30 for the paths", "known_error": "In our tests on 21 barriers of charged defects in insulators, nearly all of them vacancies, HSE06 missed the measured one by 0.16 eV on average and was too low in 17, where r²SCAN missed by 0.13 eV."}, "notes": ["The barrier is the least energy, above the lowest form of one isolated interstitial, at which the hops that were found join into an endless path. The energy to make the interstitial, its binding to other defects, and zero-point motion are left out.", "The potential's own figures and the hops' lengths come from structures that the learned potential PET-MAD relaxed and DFT didn't. The potential was trained on r²SCAN, and has no notion of charge.", "HSE06 samples the supercell's whole zone with one special k-point.", "Within one search, any second potential only recalculates the energies, with no atom moved, and its figures aren't given here.", "The search follows a limited number of forms and hops, and can miss a lower path.", "Fixed settings of the search for hops, unless a run says otherwise: BFGS relaxes the defect's forms to 0.015 eV/Å or for 150 steps, whichever comes first. Each hop is first relaxed halfway along, in up to 5 of the roomiest ways past the atoms in between. Only hops that may bear on a barrier, and a few more, get a band, by one of those ways. Another way gets one only if its middle lies below that band's top, so a lower way can be missed. A band starts with 5 to 9 images between its ends, and has springs of 1 eV/Å² and the improved tangent. FIRE moves it to 0.3 eV/Å or for 25 steps, and then, with its top image climbing and looser limits for the others, to 0.04 eV/Å or for 80 steps. A band that passes a resting place is split there. A top image that hasn't settled is then moved on its own, by BFGS. A hop is given up if its ends relax to other places, if over 0.12 eV/Å is left on its top image, or if an atom jumps over 2.2 Å between images. In a larger cell BFGS relaxes each form and saddle to 0.01 eV/Å or for 110 steps, with a saddle kept from moving along its unstable mode, or along its band if none is found. It counts as lost there if its fastest atom's distance to one of its 4 nearest neighbours changes by over 0.3 Å. Any band still running 120 minutes into the search is stopped, and so is any relaxation at 180 minutes.", "Fixed settings of the denser bands in PET-MAD: up to 12 hops that still have no saddle, and may decide the easiest path or the barrier that was asked for, get such bands from two starts, and keep the lower. Those have 7 to 35 images between their ends, whatever number the run has set, and springs of 5 eV/Å². FIRE moves them whole for up to 250 steps, and only then do their top images climb, by BFGS. They are given up 220 minutes into the search, and in this potential the search's other two limits on time are 180 minutes longer than usual.", "Fixed settings of DFT's correction of a hop: it takes up to 10 quasi-Newton steps, which start from the potential's force constants and move no atom over 0.2 Å. They end once the next is predicted to change the energy by under 0.02 eV, or 0.06 after the last that is allowed, and that change is added. A saddle whose first forces reach 0.15 eV/Å (rms) is also tested by a step off it, if any step is left. HSE06 takes its own such steps after the semilocal functional's, from that one's geometry and force constants wherever it has settled the cell.", "The remaining notes are on the crystal's structure and ground state.", "A crystal with this formula and space group has been made, but this one began from another, predicted structure, and needn't have the same arrangement of atoms.", "In our tests on thirteen oxides of pentavalent V, the gap in r²SCAN was from 13% narrower than the measured one to 30% wider, and more often wider."], "caution": "Some of these results are doubtful; see the notes after them.", "structure": {"cell": {"a": 9.358, "b": 3.579, "c": 7.126, "beta": 111.8}, "sites": [["Ca", "2a", 0, 0, 0], ["V", "4i", 0.1883, 0, 0.6384], ["O", "4i", 0.0308, 0, 0.6928], ["O", "4i", 0.3026, 0, 0.4349], ["O", "4i", 0.3318, 0, 0.8645]], "relaxed_in": "r²SCAN", "starting_structure": "a calculated one from the Alexandria database"}, "values": {"barrier_eV": 0.79, "path_crosses_the_crystal": "along b", "hops_calculated_in_DFT": [{"between": "form A and form A", "length_Å": 2.02, "saddle_above_the_lowest_form_eV": 0.79}, {"between": "form A and form B", "length_Å": 2.7, "direction": "in the ac plane", "saddle_above_the_lowest_form_eV": 0.9}, {"between": "form A and form A", "atoms_move_by_Å": [2.48, 2.48], "saddle_above_the_lowest_form_eV": 1.02}], "energy_above_the_lowest_form_eV": {"form A": 0.0, "form B": 0.1}, "neighbours_of_the_moving_ion": {"at_the_limiting_saddle": "4 O at 2.13 to 2.22 Å, 2 more O at 2.74 Å and 2 V at 2.77 Å", "nearest_other_atom_there": "O at 3.14 Å", "nearest_O_there_had_they_not_moved": "1.69 to 2.56 Å"}, "by_the_learned_potential_alone": {"barrier_without_size_correction_eV": null, "energies_along_the_limiting_hop_without_size_correction_eV": [0.01, 0.14, 0.54, 0.83, 0.5, 0.12, 0.0], "limiting_hop_bows_by_Å": 0.0}}, "ground_state": {"method": "r²SCAN", "program": "dft", "energy_above_hull_meV_per_atom": 7, "magnetic_order": "none"}, "notes_on_the_results": {"notes": ["The supercell has 54 atoms and repeats every 8.8 Å, with the crystal's lattice held. The interstitial is made by adding Ca²⁺, against a uniform background charge, so no polaron goes with it. The lattice is r²SCAN's, and HSE06's own could give another barrier. The potential has no notion of charge, so its own energies may be those of another charge.", "As the potential relaxes it in this supercell, without DFT, the interstitial can rest in several forms. Form A is at (0.78, 0.50, 0.07), with 7 O at 2.15 to 2.51 Å and 3 V at 2.76 to 2.90 Å. Form B, which is 0.23 eV higher, is at (0.02, 0.50, 0.43), with 7 O at 2.19 to 2.42 Å and 5 V at 2.88 to 3.02 Å.", "The barrier isn't corrected for the strain between the defect and its periodic copies, which is often worth 0.1 eV. The potential's correction, from a cell of 324 atoms (14.2 Å), wasn't applied, since its energies shift there against each other by up to 0.39 eV, which is more than strain would explain, so the cell's size may matter more than usual. The potential's own barrier is about the same in both cells, at 0.83 and 0.84 eV. By a sum over point charges, the charge's interaction with its copies makes the barrier too high by about 0.6 eV divided by the static permittivity, which wasn't calculated.", "For comparison, r²SCAN by the DFT code puts the limiting saddle 0.82 eV above the same form of the interstitial, in the same supercell, where HSE06 has 0.79.", "On the interstitial as r²SCAN had relaxed it, HSE06 found forces of 0.56 eV/Å (rms), and took 1 step, which moved atoms by up to 0.12 Å. On the saddle as r²SCAN had relaxed it, HSE06 found forces of 0.56 eV/Å (rms), and took 1 step, which moved atoms by up to 0.14 Å.", "Of 26 candidate hops, the potential has a finished band for 17. With no correction for the cell's size, it has the limiting hop's top at 0.83 eV. The lowest hops that this calculation left to the potential are one from form B to form B, of 1.25 Å in the ac plane, with its top at 0.49 eV; one from form B to form B, of 3.58 Å along b, at 3.07 eV. Those with no finished band include one from form A to form B, in which 2 atoms move, by 3.47 and 2.48 Å, whose roughly relaxed middle lies at 1.34 eV.", "HSE06's barrier was sought only for the easiest path. In the semilocal functional, the easiest path takes 0.82 eV, and joining hops into one network in all three directions takes 0.97 eV, by a calculation that rests partly on structures which only the potential relaxed.", "The potential's own barrier has no value, since the interstitial's forms shift against each other by 0.39 eV between supercells of 54 and 324 atoms. Taken as they stand, its energies give 0.83 eV in this supercell.", "The remaining notes are on the crystal's structure and ground state.", "The crystal lies 7 meV per atom above another structure of this formula, one from the Materials Project in space group C2/m too but 14% larger in volume."]}, "run_times": {"this_property": ["HSE06 single point, 15 runs: from 10 s (9 atoms, 30 k-points) to 52 s (55 atoms, 1 k-point, charged cell) on 16 vCPUs (Intel Xeon), summing to 8.8 min.", "r²SCAN single point, 14 runs: from 8 s (9 atoms, 30 k-points) to 25 s (55 atoms, 1 k-point, charged cell) on 4 vCPUs (Intel Xeon), summing to 4.4 min.", "The learned potential PET-MAD, relaxations and nudged elastic bands for an interstitial's hops, then single points of the smaller cell in PET-OMat (55 atoms, at least 17 paths, minima and saddles relaxed again with 325 atoms): 2.1 h on 16 vCPUs (AMD EPYC).", "The learned potential PET-MAD, finite-difference Hessian to precondition DFT's steps, 5 runs (55 atoms): 41 to 46 s each on 4 vCPUs (AMD EPYC), summing to 3.7 min.", "Together these used 36 vCPU-hours."]}}